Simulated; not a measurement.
{"formula": "V12ZnSn3", "space_group": "Pmmm", "property": "magnetic moments under pressure", "method": {"name": "r²SCAN, from cells of slightly less and more volume with the shape and atoms relaxed, at 0 K", "program": "dft", "known_error": "In our tests of r²SCAN on three strongly magnetic metals, the net moment's fall with pressure was within 12% of the measured one in two of them, but three times too small in YFe₂, and in 29 crystals whose d ln m/d ln V was 1 or more, another meta-GGA found no magnetic order in half, and typically differed by a factor of two in the rest."}, "notes": ["r²SCAN can give V, Cr or Mn moments that are too large, or that the real metal lacks, and may then make it far too soft. In one test, on ten metals in which a third or more of the atoms were of those elements and had at least 1 μB, three bulk moduli were 24 to 43% below the measured ones, and the rest within 18%.", "The values leave out spin–orbit coupling.", "The remaining notes are on the crystal's structure and ground state.", "r²SCAN can give a metal moments that are too large, or that the real one lacks, and can choose the wrong order."], "caution": "The crystal's structure or ground state is in some doubt; see the notes after the results.", "values": {"log_moment_slope_with_log_volume": 2.36, "hydrostatic_bulk_modulus_GPa": 119}, "structure": {"cell": {"a": 4.981, "b": 4.973, "c": 9.952}, "sites": [["V", "2m", 0, 0.2595, 0], ["V", "2n", 0, 0.2481, 0.5], ["V", "2s", 0.5, 0, 0.1206], ["V", "2s", 0.5, 0, 0.3731], ["V", "4x", 0.2537, 0.5, 0.2414], ["Zn", "1f", 0.5, 0.5, 0], ["Sn", "1h", 0.5, 0.5, 0.5], ["Sn", "2q", 0, 0, 0.2489]], "relaxed_in": "r²SCAN", "starting_structure": "a calculated one from the Alexandria database"}, "ground_state": {"method": "r²SCAN", "program": "dft", "energy_above_hull_meV_per_atom": 21, "magnetic_order": "antiferromagnetic"}, "notes_on_the_results": {"notes": ["With 2% less and more volume (steps of 0.02 in ln V), and the shape and atoms relaxed, in the same magnetic order, the pressure changes by +2.50 and −2.27 GPa, which is a bulk modulus of 119 GPa. Each 1% of volume changes a by 0.33%, b by 0.33% and c by 0.34%.", "The integral of the spin density's size, which is 1.33 μB per atom, changes by −4.79% when squeezed and by +4.63% when stretched, so d ln m/d ln V is 2.36.", "The remaining notes are on the crystal's structure and ground state.", "In its magnetic order, a distortion strains the crystal by up to 0.6% and shifts atoms by up to 0.06 Å, which is averaged out in the structure that is given."]}, "run_times": {"this_property": ["r²SCAN relaxation in a fixed cell, 9 runs (16 atoms, 360 k-points, spin-polarised): from 73 s (1 step) to 7.9 min (5 steps) on 16 vCPUs, summing to 31 min."]}}